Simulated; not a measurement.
{"formula": "La5Ga2Sn", "space_group": "I4/mcm", "property": "magnetic moments under pressure", "method": {"name": "r²SCAN, from cells of slightly less and more volume with the shape and atoms relaxed, at 0 K", "program": "dft", "known_error": "In our tests of r²SCAN on three strongly magnetic metals, the net moment's fall with pressure was within 12% of the measured one in two of them, but three times too small in YFe₂, and in 29 crystals whose d ln m/d ln V was 1 or more, another meta-GGA found no magnetic order in half, and typically differed by a factor of two in the rest."}, "notes": ["The values leave out spin–orbit coupling.", "The remaining notes are on the crystal's structure and ground state.", "r²SCAN can give a metal moments that are too large, or that the real one lacks, and can choose the wrong order."], "values": {"log_moment_slope_with_log_volume": 1.23, "hydrostatic_bulk_modulus_GPa": 44.6}, "structure": {"cell": {"a": 8.451, "c": 14.017}, "sites": [["La", "4c", 0, 0, 0], ["La", "16l", 0.1694, 0.6694, 0.1453], ["Ga", "8h", 0.3776, 0.8776, 0], ["Sn", "4a", 0, 0, 0.25]], "relaxed_in": "r²SCAN", "starting_structure": "a calculated one from the Alexandria database"}, "ground_state": {"method": "r²SCAN", "program": "dft", "energy_above_hull_meV_per_atom": 0, "magnetic_order": "ferromagnetic"}, "notes_on_the_results": {"notes": ["With 2% less and more volume (steps of 0.02 in ln V), and the shape and atoms relaxed, in the same magnetic order, the pressure changes by +0.93 and −0.86 GPa, which is a bulk modulus of 44.6 GPa. Each 1% of volume changes a by 0.25% and c by 0.51%.", "The integral of the spin density's size, which is 0.24 μB per atom, changes by −2.73% when squeezed and by +2.19% when stretched, so d ln m/d ln V is 1.23. The net moment changes by −0.022 and +0.024 μB per formula unit."]}, "run_times": {"this_property": ["r²SCAN relaxation in a fixed cell, 5 runs (16 atoms, 200 k-points, spin-polarised): from 32 s (1 step) to 2.1 min (3 steps) on 16 vCPUs, summing to 5.8 min."]}}